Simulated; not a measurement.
{"formula": "Ca8AsP3I4", "space_group": "R-3m", "property": "point defect", "of": {"defect": "Ca vacancy", "site": ["Ca", "6c", 0, 0, 0.2697]}, "method": {"name": "HSE06 supercell at one k-point, with the atoms held where r²SCAN+rVV10 left them after a search in PBEsol, and corrected for its size", "program": "VASP 6.6.1, with our DFT code for the band gap and the permittivities, and pydefect 0.10.1 for the correction", "known_error": "This sort of defect wasn't checked systematically, but donors' levels deeper than 0.1 eV were 0.3 eV from measured ones on average, and anion vacancies' 0.5 eV; it binds localised holes less deeply than our study in r²SCAN, by up to 2 eV in the widest gaps."}, "notes": ["Charges from +4 to −2 were calculated, in a supercell of 64 atoms whose images lie 12.4 Å apart. There, at one mean-value k-point, away from Γ, VASP relaxed 32 defect structures with PBEsol, and then, with r²SCAN+rVV10, the best at each charge that the defect held. A relaxation stops, often at its first step in the second functional, once it is predicted to gain under 4 meV more in the first or 8 meV in the second, and that gain is counted. One that runs out of steps may have up to 50 meV left. The size correction (after Kumagai and Oba) uses a static permittivity of 9.9 to 11.7 by axis. Of two sites it is on the one that is lowest at a charge of −2, by 0.01 eV in PBEsol. Its other charges were started only there, and on another site its levels may differ.", "Only the nearest neighbours are listed, so longer bonds may be left out.", "The remaining notes are on the crystal's structure and ground state.", "The gap in r²SCAN+rVV10 is typically 20 to 30% too narrow, by our tests."], "caution": "Some of these results are doubtful; see the notes after them.", "values": {"host_band_gap_eV": 2.27, "stable_charges": null, "transition_levels": [{"charges": "+3/+2", "above_valence_band_eV": null, "below_conduction_band_eV": null}, {"charges": "+2/-2", "above_valence_band_eV": null, "below_conduction_band_eV": null}]}, "structure": {"cell": {"a": 8.6, "c": 22.118}, "sites": [["Ca", "6c", 0, 0, 0.2697], ["Ca", "18h", 0.1648, 0.8352, 0.6026], ["As", "3a", 0, 0, 0], ["P", "9e", 0.5, 0, 0], ["I", "3b", 0, 0, 0.5], ["I", "9d", 0.5, 0, 0.5]], "relaxed_in": "r²SCAN+rVV10", "starting_structure": "a calculated one from the Alexandria database"}, "ground_state": {"method": "r²SCAN+rVV10", "program": "our DFT code", "energy_above_hull_meV_per_atom": 1, "magnetic_order": "none"}, "notes_on_the_results": {"notes": ["VASP then ran HSE06 on six of the defect's structures and on the perfect cell, with the atoms held. Those are the states that were stable in r²SCAN or might become so, and the hybrid hasn't tested any other charge. The valence-band top is the perfect cell's highest level, moved by r²SCAN's step from its k-point to the true top, and the gap of 2.3 eV is HSE06's by our DFT code. These values leave out spin–orbit coupling, which narrows the ground state's gap by 0.06 eV.", "As the Fermi level rises through the gap, the defect's charge seems to go from +3 to +2, then −2. (+3/+2) isn't settled, and came out 0.29 eV above the valence-band top and 1.98 eV below the conduction-band bottom. (+2/−2) isn't settled: at a charge of 0, a further hole may well be held like the one before it, but this method can't show by how much. The charge of +2 may not be stable at all, since the state at a charge of 0 may lie lower.", "Counting from the valence-band top, the study from r²SCAN+rVV10's energies, in the same gap, has (+3/+2) at 0.31 eV; (+2/−1) unsettled at 0.73 eV; (−1/−2) at 1.10 eV. That study's energy at a charge of −1 isn't plain r²SCAN's, whose self-interaction tends to spread a carrier. The trapped hole's energy is taken from its orbital, as calculated in the same structure without that carrier. Not all of that study's levels are settled.", "At a charge of −2, its 3 nearest P (at first 2.85 Å away) move about 0.15 Å outwards, and its 3 nearest I (at first 3.37 Å away) move by under 0.05 Å on average. At a charge of +2, one P atom nearby moves 2.5 Å, into the empty site, and then has 2 P at 2.28 Å. At a charge of +3, with one unpaired electron and 54% of the atoms' spin on one P, one P atom nearby moves 2.6 Å, into the empty site, and then has 2 P at 2.19 Å.", "With self-interaction taken out, the study in r²SCAN traps a hole 1.10 eV from the valence-band top, at a charge of −1. Methods can differ by half an eV or more on such a carrier, even on one structure.", "At a charge of 0 or above, the vacancy's holes can bond the anions around it in many ways. So further starting structures brought those anions together, or moved one towards the empty site. The most promising new structures, if any, were also relaxed in r²SCAN+rVV10, and count where it finds them clearly lower. A still lower one isn't ruled out. That near the valence-band top, and at so high a charge, (+3/+2) may not lie in the gap at all, given the error of the correction for the cell's size.", "These further numbers aren't settled. By HSE06's own states, at +3, +2, +1, −1 and −2, (+2/−2) lies 0.89 eV above the valence-band top."]}, "run_times": {"this_property": ["Our DFT code, r²SCAN single point, 2 runs (16 atoms): 11 s (25 k-points) and 24 s (108 k-points) on 4 vCPUs (Intel Xeon).", "Our DFT code, r²SCAN single point with band energies (16 atoms, 25 k-points, bands at 35 k-points): 10 s on 16 vCPUs (Intel Xeon).", "Our DFT code, r²SCAN single point with band energies, 2 runs (16 atoms): 10 s (25 k-points, bands at 3 k-points) and 22 s (50 k-points, bands at 4 k-points) on 4 vCPUs (Intel Xeon).", "Our DFT code, HSE06 single point (16 atoms, 25 k-points): 54 s on 16 vCPUs (Intel Xeon).", "Our DFT code, r²SCAN DFPT Γ-point phonons, permittivity and Born charges with their ground state (16 atoms, 50 k-points, further k-points of its own for the field's response): 1.8 min on 16 vCPUs (Intel Xeon).", "pydefect, finite-size charge corrections, 43 runs: 2 to 4 s each on 4 vCPUs, summing to 96 s.", "Its runs, timed or not, include those on the perfect crystal, and the semilocal search for the defect's structures."]}}